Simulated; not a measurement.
{"material": "amorphous SiO₂/largely crystalline HfO₂ with an oxide layer of 75% Dy and 25% Sn", "family": "dipole layers between amorphous silica and largely crystalline hafnia", "design": {"dopant": "Dy", "codopant": "Sn", "share": 25}, "added_cations_1e14_per_cm2": {"Dy": 5.44, "Sn": 1.81}, "method": "Learned potentials made this structure. NEP89 quenched the two films, and PET-MAD relaxed them, and then, with every mass set to 25 u, melted the middle of the stack at 5000 K, held it at 3200 K for 4.5 ps, cooled it to 1400 K in 9 ps and then to 100 K, and relaxed it. r²SCAN in our DFT code at 500 eV (PAW, Γ point, dipole correction) then relaxed it for up to 12 steps, towards 0.12 eV/Å. Atoms tagged 0 stayed where the potentials put them, and those tagged 2 moved as one body. The undoped stacks' and crystalline oxides' values were calculated beforehand in our DFT code, with the same PAW files. A threshold shift is the vacuum step of a blank, which is the same stack with a layer of HfO₂, less this stack's. The learned potential is poor for open 4f shells, so it melted Y in place of Dy, and only the DFT relaxation tells the two apart. There Dy is trivalent, with its 4f electrons held in the core, so their levels are left out of the gap.", "check_against_measurements": "This method missed its check: for six elements, differences between mean shifts were 0.32 V off, where 0.25 was allowed and predicting no change gives 0.44. That supports a large change's direction, and not its size. The other quantities are unchecked. Measured with Dy alone, in other stacks: about −0.25 V from a 1 nm cap, of which an unknown share reached the interface (Van Elshocht et al., Journal of Vacuum Science and Technology B 27, 209, 2009). No measured shift was compared for Sn.", "limits": "There is no silicon channel, gate metal or fixed charge, and the layer was put at the interface by hand. The potentials have no explicit long-range electrostatics. PET-MAD's energies favour large dipoles more than r²SCAN's do, so it probably exaggerates differences between layers. The slab's free faces can set its gap. The melt's height is fixed by an assumed volume for each oxide, which the added thickness mostly repeats.", "note": "This is one small glass. Its step scatters from glass to glass by 0.6 to 1.2 V, depending on the layer, so only the mean of many is a prediction. A state's shares are as our DFT code divides it among the atoms, and another division would give other shares.", "caution": "Some of these results are doubtful; see the notes after them.", "zero_of_the_shifts": "The blank only adds HfO₂ to HfO₂, which should shift nothing, yet its vacuum step lies 0.26 ± 0.05 V from that of the stack with no layer, for an unknown cause. So the zero of these shifts is unsure by about that much, and those from the blank were mostly more negative than the measured ones. This layer's mean shift is negative from the blank and positive from the stack with no layer, so the calculation doesn't show which way it moves a threshold.", "threshold_shift_of_all_cells_V": {"mean": -0.245, "standard_error": 0.073, "cells": 123, "mean_from_the_stack_with_no_layer": 0.01}, "r2SCAN": {"vacuum_step_hafnia_less_silica_eV": -1.728, "slab_gap_eV": 2.658, "highest_filled_state_shares": {"Si": 0.01, "O": 0.95, "Hf": 0.0, "Dy": 0.04, "Sn": 0.0}, "lowest_empty_state_shares": {"Si": 0.04, "O": 0.5, "Hf": 0.07, "Dy": 0.02, "Sn": 0.37}, "threshold_shift_V": 0.034, "largest_force_left_eV_per_angstrom": 0.83, "dopants": {"Dy": {"effective_coordination_number": 5.27, "oxygen_bond_angstrom": 2.281, "share_of_its_oxygens_on_Si": 0.8, "share_of_its_oxygens_on_Hf": 0.36}, "Sn": {"effective_coordination_number": 4.59, "oxygen_bond_angstrom": 2.004, "share_of_its_oxygens_on_Si": 0.9, "share_of_its_oxygens_on_Hf": 0.2}}, "Si_O_Si_bridges": 34, "oxygens_on_one_Si": 28, "O_O_bonds": 0}, "structure_from_the_learned_potentials": {"cell_angstrom": [10.5, 10.5, 29.0], "elements": "Si O O O O O Si O O O O O Si Si O Si O O O Si O O O Si O Si Si Si O O Si Si O Si Si Si O O O Si Si O Si O O Si O O O O O Si O Si O O O O Si O Si O Si O O O O O O O O O O O O O O O Hf Hf O O O O O Hf Hf Hf Hf O O O O O O O Hf O Hf Hf O Hf O Hf Hf O O O O O Hf O O O O O O Hf O O O Hf O O Hf Hf O Hf O O Hf O Hf Hf O Hf O O O O O O Hf Hf Dy O Dy Sn O O Dy O O O O O O O Dy Dy Dy O O O Sn", "tags": "110111110011111110000100100001110110001000001000001010101010001011100111111222121221212111212211212222212221112112122112121111122212212211122211111111111111111111111", "positions_angstrom": [[8.879, 2.266, 11.148], [8.2, 3.591, 10.542], [5.498, 1.942, 7.62], [4.938, 9.8, 11.303], [1.089, 1.049, 14.424], [3.671, 7.884, 9.865], [2.592, 6.828, 9.278], [7.763, 1.08, 11.166], [8.62, 5.064, 6.52], [3.021, 6.167, 7.826], [2.231, 3.064, 10.894], [8.903, 5.745, 11.812], [5.124, 8.335, 10.546], [2.414, 1.634, 15.23], [1.26, 4.758, 12.588], [6.828, 3.141, 14.906], [5.565, 7.275, 11.661], [2.45, 4.68, 5.617], [6.457, 4.384, 7.849], [3.416, 8.642, 6.081], [3.221, 0.674, 7.26], [8.346, 5.77, 9.06], [1.993, 8.897, 6.877], [6.089, 3.212, 6.798], [2.288, 8.612, 16.218], [8.752, 9.887, 7.142], [2.376, 6.126, 6.311], [6.188, 8.374, 7.632], [5.011, 3.895, 5.794], [3.819, 1.456, 9.678], [1.474, 4.505, 11.001], [3.134, 1.735, 11.13], [9.232, 0.253, 5.843], [8.986, 5.038, 10.389], [1.342, 8.002, 15.002], [0.744, 7.982, 7.404], [3.233, 3.182, 7.613], [9.786, 8.64, 7.315], [1.162, 7.58, 8.94], [7.53, 5.58, 7.636], [8.826, 3.444, 6.421], [0.48, 1.343, 7.46], [0.002, 1.269, 5.9], [3.533, 9.895, 5.051], [2.445, 5.645, 10.361], [3.462, 3.5, 6.013], [7.404, 2.807, 5.95], [4.726, 8.61, 7.014], [8.807, 0.345, 8.461], [3.287, 2.171, 5.106], [4.395, 1.93, 12.134], [3.953, 1.818, 8.162], [2.701, 3.145, 14.784], [2.821, 0.724, 5.654], [1.589, 6.422, 14.745], [9.991, 2.781, 5.494], [1.727, 1.556, 16.736], [9.069, 2.975, 7.963], [7.793, 9.457, 14.184], [6.768, 6.92, 7.214], [9.789, 1.638, 8.52], [0.836, 6.633, 6.473], [10.108, 4.37, 16.591], [7.237, 9.408, 6.968], [2.28, 0.496, 11.709], [10.083, 1.73, 10.106], [3.661, 0.542, 15.006], [3.229, 7.18, 5.4], [1.272, 0.677, 5.139], [0.079, 4.6, 10.157], [5.595, 3.879, 15.675], [6.116, 8.523, 9.242], [1.086, 4.805, 19.857], [9.17, 0.727, 17.92], [7.648, 2.289, 16.128], [10.059, 5.391, 23.9], [2.002, 5.397, 23.939], [7.57, 3.649, 22.131], [9.968, 3.808, 19.84], [0.854, 0.141, 23.52], [6.28, 8.598, 20.034], [10.096, 3.64, 21.943], [2.003, 8.89, 23.939], [3.68, 8.989, 20.279], [4.803, 5.403, 23.881], [5.225, 10.336, 19.676], [3.434, 8.896, 22.405], [7.446, 1.884, 18.29], [2.613, 8.918, 18.138], [6.377, 6.259, 18.969], [4.805, 1.902, 23.883], [2.481, 7.156, 18.971], [10.096, 7.143, 21.943], [4.844, 7.148, 21.923], [1.208, 10.152, 18.931], [6.303, 3.632, 18.392], [8.687, 5.398, 22.427], [10.164, 3.255, 15.412], [8.686, 1.899, 22.427], [0.854, 7.143, 23.522], [7.572, 7.15, 22.132], [6.094, 0.151, 23.515], [4.803, 8.9, 23.879], [9.957, 0.256, 19.718], [0.855, 3.642, 23.522], [2.316, 0.143, 22.121], [4.843, 3.646, 21.927], [3.736, 0.218, 18.174], [6.525, 2.019, 13.817], [3.939, 5.274, 20.221], [6.096, 3.65, 23.514], [0.664, 2.051, 19.699], [6.361, 0.263, 17.944], [7.243, 5.4, 23.944], [3.578, 1.783, 20.334], [2.318, 3.646, 22.125], [10.059, 8.899, 23.899], [5.905, 5.223, 17.124], [3.363, 3.341, 18.393], [2.005, 1.892, 23.939], [8.931, 9.058, 20.305], [6.096, 7.15, 23.512], [8.729, 5.442, 20.326], [8.707, 1.955, 20.183], [2.406, 5.199, 18.449], [4.664, 7.192, 19.592], [10.337, 8.339, 15.512], [3.435, 1.895, 22.407], [7.246, 1.902, 23.949], [7.568, 0.152, 22.133], [4.846, 3.34, 19.822], [7.243, 8.902, 23.945], [3.434, 5.398, 22.407], [2.303, 1.598, 18.662], [2.315, 7.146, 22.12], [8.686, 8.901, 22.426], [7.547, 9.401, 15.809], [9.414, 5.613, 15.788], [8.04, 7.871, 13.878], [4.842, 0.149, 21.926], [10.063, 1.892, 23.896], [10.094, 0.139, 21.94], [7.956, 7.298, 19.717], [8.617, 7.473, 16.071], [5.286, 9.658, 16.242], [8.774, 7.534, 17.997], [9.644, 4.6, 13.578], [2.935, 5.015, 13.974], [6.426, 9.93, 13.449], [1.07, 4.814, 17.08], [6.19, 6.686, 13.684], [6.098, 1.697, 19.953], [6.757, 6.578, 15.948], [9.289, 3.781, 17.898], [9.044, 10.448, 13.928], [4.793, 8.196, 14.527], [9.691, 2.428, 12.526], [4.664, 8.444, 17.932], [0.347, 0.272, 12.686], [3.667, 9.554, 13.289], [9.721, 1.154, 15.812], [7.535, 4.386, 14.097], [1.604, 8.873, 13.601], [4.151, 5.824, 17.532], [6.114, 0.96, 12.213]]}, "structure_after_r2SCAN": {"cell_angstrom": [10.5, 10.5, 29.0], "elements": "Si O O O O O Si O O O O O Si Si O Si O O O Si O O O Si O Si Si Si O O Si Si O Si Si Si O O O Si Si O Si O O Si O O O O O Si O Si O O O O Si O Si O Si O O O O O O O O O O O O O O O Hf Hf O O O O O Hf Hf Hf Hf O O O O O O O Hf O Hf Hf O Hf O Hf Hf O O O O O Hf O O O O O O Hf O O O Hf O O Hf Hf O Hf O O Hf O Hf Hf O Hf O O O O O O Hf Hf Dy O Dy Sn O O Dy O O O O O O O Dy Dy Dy O O O Sn", "tags": "110111110011111110000100100001110110001000001000001010101010001011100111111222121221212111212211212222212221112112122112121111122212212211122211111111111111111111111", "positions_angstrom": [[8.596, 2.478, 11.034], [8.102, 3.896, 10.483], [5.498, 1.942, 7.62], [4.893, 9.835, 11.216], [0.742, 1.39, 13.966], [3.592, 8.023, 9.738], [2.568, 6.864, 9.259], [7.432, 1.337, 10.925], [8.62, 5.064, 6.52], [3.021, 6.167, 7.826], [2.136, 3.199, 10.891], [8.863, 6.158, 11.632], [5.047, 8.386, 10.434], [1.961, 1.742, 15.009], [1.286, 4.834, 12.779], [6.423, 3.6, 14.417], [5.403, 7.226, 11.451], [2.45, 4.68, 5.617], [6.457, 4.384, 7.849], [3.416, 8.642, 6.081], [3.221, 0.674, 7.26], [8.438, 5.919, 8.948], [1.993, 8.897, 6.877], [6.089, 3.212, 6.798], [1.752, 8.983, 15.9], [8.752, 9.887, 7.142], [2.376, 6.126, 6.311], [6.188, 8.374, 7.632], [5.011, 3.895, 5.794], [3.837, 1.596, 9.72], [1.477, 4.663, 11.152], [2.846, 1.759, 11.009], [9.232, 0.253, 5.843], [8.991, 5.283, 10.321], [0.86, 8.404, 14.678], [0.744, 7.982, 7.404], [3.233, 3.182, 7.613], [9.786, 8.64, 7.315], [1.114, 7.561, 8.94], [7.53, 5.58, 7.636], [8.826, 3.444, 6.421], [0.48, 1.343, 7.46], [0.002, 1.269, 5.9], [3.533, 9.895, 5.051], [2.431, 5.793, 10.48], [3.462, 3.5, 6.013], [7.404, 2.807, 5.95], [4.726, 8.61, 7.014], [8.807, 0.345, 8.461], [3.287, 2.171, 5.106], [3.888, 1.584, 12.254], [3.953, 1.818, 8.162], [2.521, 3.282, 14.918], [2.821, 0.724, 5.654], [1.109, 6.799, 14.463], [9.991, 2.781, 5.494], [1.074, 1.629, 16.407], [9.069, 2.975, 7.963], [7.332, 9.754, 14.012], [6.768, 6.92, 7.214], [9.789, 1.638, 8.52], [0.836, 6.633, 6.473], [9.615, 4.644, 16.24], [7.237, 9.408, 6.968], [1.837, 0.537, 11.251], [9.899, 1.818, 10.142], [3.189, 0.668, 14.849], [3.229, 7.18, 5.4], [1.272, 0.677, 5.139], [0.068, 4.728, 10.336], [5.146, 4.503, 14.972], [6.126, 8.571, 9.225], [0.398, 5.216, 19.294], [8.615, 1.123, 17.511], [7.062, 2.675, 15.657], [9.453, 5.785, 23.516], [1.396, 5.791, 23.555], [6.964, 4.043, 21.747], [9.297, 4.152, 19.496], [0.248, 0.535, 23.136], [5.706, 9.013, 19.677], [9.49, 4.034, 21.558], [1.397, 9.284, 23.555], [3.083, 9.408, 19.884], [4.197, 5.797, 23.497], [4.663, 10.776, 19.353], [2.828, 9.289, 22.021], [6.872, 2.253, 17.821], [2.08, 9.311, 17.802], [5.699, 6.653, 18.512], [4.199, 2.296, 23.499], [2.065, 7.466, 18.519], [9.49, 7.537, 21.559], [4.239, 7.541, 21.538], [0.631, 10.489, 18.636], [5.626, 4.011, 17.836], [8.081, 5.792, 22.043], [9.732, 3.513, 15.099], [8.08, 2.292, 22.043], [0.248, 7.537, 23.138], [6.966, 7.544, 21.748], [5.489, 0.545, 23.13], [4.198, 9.294, 23.495], [9.363, 0.628, 19.353], [0.249, 4.036, 23.138], [1.71, 0.537, 21.737], [4.238, 4.04, 21.542], [3.188, 0.569, 17.856], [6.162, 2.689, 13.127], [3.394, 5.634, 19.695], [5.49, 4.044, 23.13], [0.086, 2.439, 19.328], [5.798, 0.626, 17.575], [6.638, 5.794, 23.56], [3.039, 2.148, 19.94], [1.712, 4.04, 21.74], [9.453, 9.293, 23.515], [5.186, 5.638, 16.687], [2.774, 3.689, 18.018], [1.399, 2.286, 23.555], [8.331, 9.43, 19.883], [5.49, 7.544, 23.127], [8.071, 5.79, 19.931], [8.109, 2.352, 19.752], [1.871, 5.531, 18.146], [4.122, 7.646, 19.356], [9.841, 8.686, 15.136], [2.829, 2.289, 22.023], [6.64, 2.296, 23.565], [6.962, 0.546, 21.749], [4.292, 3.697, 19.44], [6.637, 9.296, 23.561], [2.828, 5.792, 22.023], [1.721, 1.932, 18.342], [1.709, 7.54, 21.736], [8.08, 9.295, 22.041], [7.207, 9.666, 15.642], [9.096, 5.939, 15.414], [7.49, 8.19, 13.618], [4.237, 0.542, 21.542], [9.457, 2.286, 23.511], [9.488, 0.533, 21.556], [7.366, 7.663, 19.341], [8.187, 7.753, 15.808], [4.877, 9.86, 15.921], [8.401, 7.709, 17.717], [9.354, 4.834, 13.259], [2.067, 5.147, 14.806], [5.9, 10.461, 13.619], [0.711, 4.931, 16.543], [5.833, 6.79, 13.472], [5.571, 2.128, 19.536], [6.342, 6.866, 15.746], [8.752, 4.152, 17.511], [8.57, 10.703, 13.6], [4.317, 8.336, 14.175], [9.334, 2.626, 12.452], [4.102, 8.705, 17.549], [-0.072, 0.416, 12.293], [3.304, 9.839, 12.982], [9.3, 1.416, 15.415], [7.28, 4.832, 13.779], [1.172, 9.182, 13.264], [3.218, 5.837, 16.33], [5.812, 1.128, 12.0]]}, "notes_on_the_results": {"known_limit": "Where our DFT code holds a lanthanide's 4f shell in the core, it uses pslibrary's PAW files with an added f projector. That projector was set by agreement with VASP, so a repeat in VASP isn't wholly independent. "}, "run_times": ["melt and quench of 2 cells with the learned potential PET-MAD, 64 runs (165 atoms): 2,145 to 5,283 s each on 4 vCPUs (AMD EPYC, Intel Xeon).", "r²SCAN relaxation in our DFT code, 126 runs (165 atoms): 118 to 1,327 s each on 16 vCPUs (AMD EPYC, Intel Xeon).", "HSE06 single point in our DFT code, 4 runs (165 atoms): 868 to 1,175 s each on 16 vCPUs (AMD EPYC, Intel Xeon)."]}